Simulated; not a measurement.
{"step": "Mo(cyclo[C(CHCH3)CHCHCHCHCH])* → Mo* + cyclo[C(CHCH3)CHCHCHCHCH]*", "face": "Mo(321)", "about": "Part of a network of reactions for the thermal atomic layer deposition of Mo on itself. The slab was cut from the crystal at rev-vdW-DF2's lattice (a = 3.149 Å), and is 8.2 Å thick, with its lowest 45% of atoms held. It has narrow (110) terraces, between close-packed steps. In rev-vdW-DF2's tests of this slab with Cl, CO and an adatom, a finer k-mesh than the energies' moved an energy of adsorption by up to 0.02 eV (0.9%), a wider cell (where the site was the same) by 0.010 eV (0.5%), and more held layers by 0.007 eV (0.4%), where the percentages are of those energies' mean size.", "method": "Plane-wave PAW DFT in our DFT code. rev-vdW-DF2 made the structures and vibrations, from starts that learned potentials proposed, and r²SCAN+rVV10, optB88-vdW and RPBE are single points on those structures. optB88-vdW is close kin to rev-vdW-DF2, so their agreement shows little, and RPBE has no dispersion, so it binds large fragments too weakly. A star marks what is adsorbed. Each fragment is alone in its cell on a clean face, where a film that grows is crowded and rough. Energies are electronic, with no zero-point energy unless they say so. The slab is Mo66, with its lowest 30 atoms held, in a cell of 1.11 nm² by 25 Å, with a dipole correction. Its k-mesh is 2×2 shifted for structures and 3×3 for energies, which are extrapolated from a Gaussian smearing of 0.2 eV. Each energy had a search for lower electronic states. rev-vdW-DF2's also tested for a magnet, and the other methods have spin only where it found one. Wavenumbers are with the slab held still, so by the reduced mass the stretch of a bond to one of its atoms is too low, by up to about half where that atom is much the lighter. Reactants and products are each at their lowest found, and apart, from runs that aren't among those timed here. Atoms count as bonded within 1.22 times the sum of their covalent radii plus 0.1 Å, and hollows of different stacking aren't told apart.", "search": "The learned potential PET-MAD began 32 scans, and refined the lowest, which it also tried at 24 other places. Another learned potential climbed from 32 copies of the lowest tops. DFT tried 3 of the lowest paths, and a lower one may exist. Moves between sites and conformers are taken to be faster than the step. One calculator jumped between all these structures, which is the likely cause of any warning on its trajectory's energy.", "known_errors": ["Against 15 barriers of small molecules on Ru, Rh, Ir and NiAl, derived from measurements (three are those of functionals that match molecular beams, one of them RPBE), the mean absolute error was 0.41 eV (46% of the mean size) in rev-vdW-DF2, 0.50 (55%) in r²SCAN+rVV10, 0.35 (39%) in optB88-vdW and 0.16 (18%) in RPBE. On average rev-vdW-DF2 put the 7 from the gas 0.56 eV (77%) too low, the 5 splittings on the surface 0.29 eV (31%) too low and the 3 recombinations 0.28 eV (22%) too high. In rev-vdW-DF2, 29 differences between them of over 0.2 eV (0.87 on average) were 58% off, and 86% had the right sign. So rev-vdW-DF2 missed our pass mark (0.2 eV and 25%, with differences under 50% off and 85% right in sign). RPBE met it. Trends between faces are barely tested. No measured case had a halogen, a precursor or a large ligand, or was on Mo or a silicide.", "In all 26 whole reactions that were checked against tabulated enthalpies (of metal halides, carbonyls and RuO₄), all four methods put the way from the gaseous precursor to the film too far uphill, by a mean 1.6 to 1.9 eV a molecule (47% to 57% of the mean size). Their spread doesn't show this error, and how it's shared among the steps is unknown.", "A random 162 steps were searched again on PET-MAD alone, about three times as hard and from another seed. In rev-vdW-DF2 its top was over 0.1 eV lower (about 14% of a typical barrier) in 24, and that much higher in 11. Only 10 of the lower ones were converged saddles that lead to the products, and those were at most 0.5 eV lower.", "As a test of the program alone, VASP made r²SCAN+rVV10 single points on the same structures for 1099 steps of smaller fragments without spin. Its barriers differed from our DFT code's by a mean 0.004 eV (0.6% of their mean size), and by at most 0.03."], "outcome": "On the lowest proposed path DFT found no saddle, and its start relaxed straight to the products. The top is no stationary point: DFT relaxed it with its reacting coordinates held where PET-MAD's path was highest, and with springs on any other bond within the adsorbate that was about to part.", "top_above_the_reactants_eV": {"r²SCAN+rVV10": 0.2, "optB88-vdW": 0.29, "RPBE": 0.45}, "reaction_energy_eV": {"rev-vdW-DF2": -0.19, "r²SCAN+rVV10": -0.25, "optB88-vdW": -0.11, "RPBE": 0.05, "range": "0.30 eV, 200% of their mean size (0.14 eV without RPBE)", "signs": "differ, but only by RPBE's"}, "rates": {"about": "By transition-state theory, at kT/h over the highest in free energy of the top and the two sides, with no tunnelling, diffusion or count of equivalent paths. Where two fragments meet, a constant is per site, and is to be multiplied by both coverages. The adsorbate's atoms vibrate harmonically on a rigid slab, with imaginary modes and those under 50 cm⁻¹ raised to that, which understates the entropy of what is loosely bound.", "°C": [200, 300, 400], "forward": {"rev-vdW-DF2_zero_point_change_to_the_top_eV": -0.07, "rev-vdW-DF2_prefactor_over_the_top_at_300_°C_per_s": "3.0e+12", "log10_rate_constant_per_s": {"rev-vdW-DF2": [10.9, 11.2, 11.4], "r²SCAN+rVV10": [11.1, 11.4, 11.6], "optB88-vdW": [10.2, 10.6, 10.9], "RPBE": [8.4, 9.2, 9.7], "range": [2.7, 2.2, 1.9], "range_without_RPBE": [0.9, 0.8, 0.7]}}, "backward": {"rev-vdW-DF2_zero_point_change_to_the_top_eV": 0.01, "rev-vdW-DF2_prefactor_over_the_top_at_300_°C_per_s": "2.1e+12", "log10_rate_constant_per_s": {"rev-vdW-DF2": [7.8, 8.6, 9.2], "r²SCAN+rVV10": [7.5, 8.3, 8.9], "optB88-vdW": [8.0, 8.8, 9.3], "RPBE": [8.0, 8.7, 9.3], "range": [0.5, 0.5, 0.4], "range_without_RPBE": [0.5, 0.5, 0.4]}}}, "in_rev-vdW-DF2": {"apart": {"Mo(cyclo[C(CHCH3)CHCHCHCHCH])*": "Mo to 6 Mo; C to 2 Mo; C to 1 Mo", "Mo*": "Mo to 6 Mo", "cyclo[C(CHCH3)CHCHCHCHCH]*": "C to 2 Mo (×3); C to 1 Mo (×4)"}, "along_the_path": {"top": {"eV_against_the_top_on_the_structures_mesh": 0.0, "parting_Mo1–C15_Å": 2.83, "bonded": "Mo to 6 Mo; C to 2 Mo; C to 1 Mo (×6)"}, "after": {"eV_against_the_top_on_the_structures_mesh": -0.06, "parting_Mo1–C15_Å": 3.14, "bonded": "Mo to 6 Mo; C to 2 Mo (×3); C to 1 Mo (×4)"}}, "at_the_top": {"bonds_to_the_slab_Å": {"Mo1–Mo(s)": [2.38, 2.67, 2.7, 2.79, 2.94, 3.0], "C6–Mo(s)": [2.35, 2.48], "C8–Mo(s)": [2.14], "C9–Mo(s)": [2.41], "C11–Mo(s)": [2.44], "C13–Mo(s)": [2.27], "C15–Mo(s)": [2.28], "C17–Mo(s)": [2.51]}, "own_bonds_Å": {"C2–C6": 1.52, "C6–C8": 1.47, "C8–C9": 1.46, "C9–C11": 1.48, "C11–C13": 1.43, "C13–C15": 1.43, "C8–C17": 1.45, "C15–C17": 1.45}, "bader_charge_e": -1.18, "bader_charges_e": {"Mo1": -0.06, "C2": 0.01, "C6": -0.28, "C8": -0.14, "C9": -0.2, "C11": -0.17, "C13": -0.14, "C15": -0.2, "C17": -0.16}, "work_function_eV": {"clean": 4.45, "with_it": 3.81}, "d_band_centre_of_the_bonded_atoms_when_clean_eV": -0.18, "largest_move_of_a_slab_atom_Å": 0.23, "wavenumbers_cm-1": "32 79 93 96 114 139 204 212 230 245 249 344 366 377 409 516 537 558 647 722 748 755 772 821 840 851 903 934 965 968 1015 1047 1076 1098 1158 1241 1290 1304 1332 1368 1373 1388 1399 1415 1438 2815 2888 2923 2926 3016 3019 3035 3080 3087", "structure_Å": "Mo1 0.00 0.00 0.69; C2 -5.31 3.51 2.59; H3 -5.43 3.60 3.69; H4 -4.28 3.80 2.32; H5 -5.96 4.29 2.15; C6 -5.67 2.12 2.10; H7 -6.68 1.80 2.42; C8 -4.71 1.01 2.22; C9 -5.16 -0.34 1.92; H10 -6.20 -0.60 2.17; C11 -4.16 -1.43 1.94; H12 -4.54 -2.45 2.02; C13 -2.82 -1.18 2.38; H14 -2.20 -1.98 2.77; C15 -2.34 0.17 2.28; H16 -1.36 0.44 2.72; C17 -3.29 1.23 2.04; H18 -2.90 2.25 2.03; Mo(s) 1.26 -1.72 -1.42; Mo(s) -0.79 0.18 -1.55; Mo(s) 0.19 2.59 -0.68; Mo(s) 2.16 0.71 -0.71; Mo(s) -2.67 -0.63 0.17; Mo(s) -0.74 -2.51 0.03; Mo(s) -6.77 3.06 0.09; Mo(s) -4.88 1.20 0.09"}}, "notes": ["Another path has a saddle in rev-vdW-DF2, at +0.87 eV from this top."], "run_times": ["a search for a fragment's poses with the learned potential PET-MAD (84 atoms): 554 s on 16 vCPUs (AMD EPYC).", "a search for a step's saddles with the learned potential PET-MAD (84 atoms): 1,330 s on 16 vCPUs (Intel Xeon).", "rev-vdW-DF2 search for a saddle and its ends in our DFT code, with the learned potential PET-MAD choosing the steps, 2 runs (84 atoms): 1,100 to 2,500 s each on 16 vCPUs (Intel Xeon).", "rev-vdW-DF2 relaxation of a slab in our DFT code (66 atoms): 29 s on 16 vCPUs (AMD EPYC).", "rev-vdW-DF2 single point on a slab in our DFT code, with a search for lower electronic states, 3 runs (66 to 84 atoms): 16 to 1,481 s each on 16 vCPUs (AMD EPYC, Intel Xeon).", "r²SCAN+rVV10 single point on a slab in our DFT code, with a search for lower electronic states, 2 runs (66 to 84 atoms): 117 to 187 s each on 16 vCPUs (AMD EPYC).", "optB88-vdW single point on a slab in our DFT code, with a search for lower electronic states, 2 runs (66 to 84 atoms): 36 to 76 s each on 16 vCPUs (AMD EPYC).", "RPBE single point on a slab in our DFT code, with a search for lower electronic states, 2 runs (66 to 84 atoms): 34 to 134 s each on 16 vCPUs (AMD EPYC, Intel Xeon).", "searches for saddles and their ends with a learned potential, and not DFT (84 atoms): 26 s on one shared H100.", "rev-vdW-DF2 force constants of an adsorbate by finite differences in our DFT code, 3 runs (84 atoms): 504 to 2,010 s each on 16 vCPUs (AMD EPYC, Intel Xeon)."]}